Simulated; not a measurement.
{"formula": "Mg2TiRh4Ge", "space_group": "P4/mmm", "property": "Bader charges", "method": {"name": "r²SCAN, with Bader's analysis of the density", "program": "our DFT code", "known_error": "In our tests on over 100 crystals, our DFT code's and VASP's mean charges of an element differed by 0.01 e in the median, and by about 0.3 e at most, in perchlorates, where our DFT code's match a calculation with all the electrons."}, "notes": ["A Bader charge is not an oxidation state: in a salt it's usually smaller, and in an alloy it also counts how the atoms share the space.", "Our own script averages the atoms' charges, and gives any maximum of the density on a bond between two like atoms of a non-metal or metalloid to those atoms.", "Electrons between the atoms, as in an electride, count as an atom's unless the density has a maximum there."], "values": {"mean_charges_e": {"Mg": 1.6, "Ti": 1.52, "Rh": -1.22, "Ge": 0.18}, "mean_basin_volumes_Å3": {"Mg": 4.8, "Ti": 9.4, "Rh": 20.1, "Ge": 14.0}}, "structure": {"cell": {"a": 4.282, "c": 6.177}, "sites": [["Mg", "1a", 0, 0, 0], ["Mg", "1d", 0.5, 0.5, 0.5], ["Ti", "1b", 0, 0, 0.5], ["Rh", "4i", 0, 0.5, 0.2458], ["Ge", "1c", 0.5, 0.5, 0]], "relaxed_in": "r²SCAN", "starting_structure": "a calculated one from the Open Quantum Materials Database"}, "ground_state": {"method": "r²SCAN", "program": "our DFT code", "energy_above_hull_meV_per_atom": 1, "magnetic_order": "none"}, "run_times": {"this_property": ["Our DFT code, r²SCAN single point with Bader charges (8 atoms, 768 k-points): 22 s on 4 vCPUs (AMD EPYC)."]}}